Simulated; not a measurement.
{"formula": "V2IrB2", "space_group": "Pnnm", "property": "vacancy", "of": {"defect": "B vacancy", "site": ["B", "4g", 0.3755, 0.2678, 0], "charge": 0}, "method": {"name": "r²SCAN supercell, relaxed in a fixed cell", "program": "dft", "known_error": "In 25 pure metals the vacancy's energy was 0.3 eV from the measured one on average and up to 1.1 eV off; no alloy or metallic compound was checked, and of magnetic compounds only two oxides, whose O vacancies were 0.3 and 0.9 eV too high."}, "notes": ["It is in a supercell of 80 atoms that repeats every 9.4 Å.", "In the compound the chemical potential of B is at most its element's, and wherever it is lower, the vacancy costs less by as much.", "An element's sites are numbered in the order in which the structure lists them.", "The values leave out spin–orbit coupling."], "values": {"formation_energy_with_its_atom_put_in_its_element_eV": 1.69, "the_same_with_no_atom_moved_eV": 1.99, "element_as": "α-rhombohedral B (space group R-3m)", "change_of_net_moment_muB": 0.0}, "structure": {"cell": {"a": 7.134, "b": 9.226, "c": 3.074}, "sites": [["V", "4g", 0.0737, 0.1397, 0], ["V", "4g", 0.3153, 0.8677, 0], ["Ir", "4g", 0.1274, 0.6043, 0], ["B", "4g", 0.3755, 0.2678, 0], ["B", "4g", 0.3854, 0.4604, 0]], "relaxed_in": "r²SCAN", "starting_structure": "a calculated one from the Materials Project"}, "ground_state": {"method": "r²SCAN", "program": "dft", "energy_above_hull_meV_per_atom": 50, "magnetic_order": "none"}, "notes_on_the_results": {"notes": ["Of the sites that DFT relaxed, the cheapest is B1.", "Relaxing moves the nearest atom, B, by 0.05 Å outwards.", "The vacancy is set against the supercell relaxed without it, which lies 0.05 eV under the undistorted crystal. A learned potential (PET-OMat) gave DFT its first guesses. It finds the crystal itself ready to distort, as DFT does, so it didn't look for other minima, and one may be lower. Also relaxed: B2, 0.43 eV higher (its largest move is B's 0.21 Å). That comparison is only on the relaxation's coarser k-points."]}, "run_times": {"this_property": ["The learned potential PET-OMat, relaxations of a supercell with a vacancy (79 atoms, 2 defect positions): 49 s on 16 vCPUs (AMD EPYC).", "r²SCAN relaxation in a fixed cell, 3 runs (3×3×3 k-mesh): from 83 s (80 atoms, 5 steps) to 2.2 min (79 atoms, 7 steps) on 16 vCPUs (Intel Xeon), summing to 5.5 min.", "r²SCAN single point, 9 runs: from 23 s (20 atoms, 768 k-points) to 4.8 min (79 atoms, 192 k-points) on 16 vCPUs (Intel Xeon), summing to 22 min.", "r²SCAN single point (20 atoms, 108 k-points): 21 s on 4 vCPUs (Intel Xeon).", "Together these used 7.5 vCPU-hours.", "Its runs, timed or not, include those on the perfect crystal, but not any shared ones behind its element's energy."]}}